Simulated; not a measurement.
{"formula": "(NO)(BrF4)", "space_group": "I4cm", "property": "spin–orbit splittings at the band edges", "method": {"name": "r²SCAN with spin–orbit coupling", "program": "dft", "known_error": "In our tests on 11 semiconductors with no atom heavier than tellurium, r²SCAN's split-off energies were typically 5% under the measured ones (in Carrier and Wei, arXiv:cond-mat/0403409), while its gaps are usually too narrow, and its spin splittings have had only one test against measurement (Sakano et al., arXiv:1205.3005)."}, "notes": ["The bands, and so the gap, were made self-consistent with spin–orbit coupling, with no atom moved.", "Coordinates of k are in the reciprocal axes of the conventional cell."], "caution": "The crystal's structure or ground state is in some doubt; see the notes after the results.", "structure": {"cell": {"a": 6.113, "c": 10.697}, "sites": [["N", "4a", 0, 0, 0], ["Br", "4b", 0.5, 0, 0.1771], ["O", "4a", 0, 0, 0.3995], ["F", "8c", 0.1518, 0.6518, 0.3003], ["F", "8c", 0.1623, 0.6623, 0.0482]], "relaxed_in": "r²SCAN+rVV10", "starting_structure": "a calculated one, made by putting other elements into a structure from the Materials Project or the Crystallography Open Database and relaxing it with the learned potential PET-OMat"}, "values": {"r²SCAN_gap_without_the_coupling_eV": 1.93, "r²SCAN_gap_with_the_coupling_eV": 1.94, "valence_top_at": "zone-boundary point k = (0.5, 0.5, 0)", "conduction_bottom_at": "zone-boundary point k = (0.5, 0.5, 0)", "valence_spin_splitting_meV": 0, "valence_spin_splitting_coefficient_α_eV_Å": "under 0.05", "conduction_spin_splitting_meV": 0, "conduction_spin_splitting_coefficient_α_eV_Å": "under 0.05"}, "ground_state": {"method": "r²SCAN+rVV10", "program": "dft", "energy_above_hull_meV_per_atom": 0, "magnetic_order": "none"}, "notes_on_the_results": {"notes": ["Without the coupling, neither edge is a threefold level that lies clear of the other bands, so no split-off energy is given.", "Spins at the valence edge: the band's two branches lie within 1 meV of each other. Near the zone-boundary point k = (0.5, 0.5, 0) they have no splitting that is linear in k, or one with a coefficient under 0.05 eV Å. The fit gives about 0.008, which is too small to be resolved here.", "Spins at the conduction edge: the band's two branches lie within 1 meV of each other. Near the zone-boundary point k = (0.5, 0.5, 0) they have no splitting that is linear in k, or one with a coefficient under 0.05 eV Å. The fit gives about 0.008, which is too small to be resolved here.", "The remaining notes are on the crystal's structure and ground state.", "In our tests on crystals of molecules, so narrow a gap in r²SCAN+rVV10 was typically 25 to 40% narrower than HSE06's, which may itself be too narrow."]}, "run_times": {"this_property": ["r²SCAN single point, 2 runs (14 atoms): 12 s (75 k-points) and 15 s (200 k-points) on 4 vCPUs (Intel Xeon).", "r²SCAN single point with band energies, 2 runs (14 atoms, 75 k-points): 11 s (bands at 13 k-points) and 19 s (bands at 50 k-points) on 4 vCPUs (Intel Xeon).", "r²SCAN+SOC single point with band energies (14 atoms, 75 k-points, with a search for the band edges over many further k-points): 19 s on 16 vCPUs (Intel Xeon).", "Together these used 8.9 vCPU-minutes."]}}